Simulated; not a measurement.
{"formula": "ZnV2O6", "space_group": "Pbcn", "property": "point defect", "of": {"defect": "Si on V's site"}, "method": {"name": "HSE06 supercell at one k-point, with the atoms held where r²SCAN left them after a search in PBEsol, and corrected for its size", "program": "VASP 6.6.1, with our DFT code for the band gap and the permittivities, and pydefect 0.10.1 for the correction", "known_error": "Only two deep acceptors' levels were checked, which were 0.06 and 0.13 eV deeper than measured."}, "notes": ["Charges from +3 to −1 were calculated, in a supercell of 144 atoms whose images lie 11.1 Å apart. There, at one mean-value k-point, away from Γ, VASP relaxed 20 defect structures with PBEsol, and then, with r²SCAN, the best at each charge that the defect held. A relaxation stops, often at its first step in the second functional, once it is predicted to gain under 4 meV more in the first or 8 meV in the second, and that gain is counted. One that runs out of steps may have up to 50 meV left. The size correction (after Kumagai and Oba) uses a static permittivity of 22 to 34 by axis.", "Only the nearest neighbours are listed, so longer bonds may be left out.", "In such a compound of V, HSE06's gap may be too wide as well as too narrow, and the levels' depths err with it.", "The remaining notes are on the crystal's structure and ground state.", "In our tests on thirteen oxides of pentavalent V, the gap in r²SCAN was from 13% narrower than the measured one to 30% wider, and more often wider."], "caution": "Some of these results are doubtful; see the notes after them.", "structure": {"cell": {"a": 13.515, "b": 5.589, "c": 4.778}, "sites": [["Zn", "4c", 0, 0.188, 0.25], ["V", "8d", 0.1627, 0.3158, 0.7464], ["O", "8d", 0.0837, 0.1247, 0.5988], ["O", "8d", 0.0984, 0.3997, 0.0516], ["O", "8d", 0.2467, 0.3644, 0.4046]], "relaxed_in": "r²SCAN", "starting_structure": "a calculated one from the Materials Cloud three-dimensional crystals database, as copied in the data set Massive Atomic Diversity"}, "values": {"host_band_gap_eV": 3.51, "stable_charges": null, "transition_levels": [{"charges": "+2/0", "above_valence_band_eV": null, "below_conduction_band_eV": null}, {"charges": "0/-1", "above_valence_band_eV": 1.34, "below_conduction_band_eV": 2.16}]}, "ground_state": {"method": "r²SCAN", "program": "our DFT code", "energy_above_hull_meV_per_atom": 11, "magnetic_order": "none"}, "notes_on_the_results": {"notes": ["VASP then ran HSE06 on four of the defect's structures and on the perfect cell, with the atoms held. Those are the states that were stable in r²SCAN or might become so, and the hybrid hasn't tested any other charge. The valence-band top is the perfect cell's highest level, moved by r²SCAN's step from its k-point to the true top, and the gap of 3.5 eV is HSE06's by our DFT code.", "The study in r²SCAN has these doubts. At a charge of +1, but for the move of the valence-band top to HSE06's, holes are bound hardly more deeply than in the perfect crystal, if at all, and may lie on the host. So that charge isn't counted. Whether a charge more positive than 0 is stable isn't known, since that turns on an energy that this method can't give. The hybrid ran only on its structures, so a level beside a charge of +1 isn't settled here either.", "As the Fermi level rises through the gap, the defect's charge seems to go from +2 to 0, then −1. (+2/0) isn't settled, and came out 1.11 eV above the valence-band top and 2.40 eV below the conduction-band bottom. It takes more than one electron at once (negative U), and there the charge +1 lies 0.31 eV higher. (0/−1) lies 1.34 eV above the valence-band top and 2.16 eV below the conduction-band bottom.", "Counting from the valence-band top, the study from r²SCAN's energies, in the same gap, has (+2/+1) at 0.89 eV; (+1/0) at 0.89 eV; (0/−1) at 1.32 eV. Not all of that study's levels are settled.", "At a charge of −1, it has 5 O at 1.66 to 1.86 Å, where V had 5 O at 1.67 to 2.04 Å. At a charge of 0, with one unpaired electron and 78% of the atoms' spin on one O, it has 6 O at 1.73 to 1.86 Å, where V had 5 O at 1.67 to 2.04 Å, and lies 0.3 Å off the site. At a charge of +2, with one unpaired electron and 90% of the atoms' spin on two O, it has 6 O at 1.66 to 1.92 Å, where V had 4 O at 1.67 to 2.01 Å, and lies 0.6 Å off the site, and 2 O atoms have moved 0.6 to 0.7 Å off their sites, and two O have formed a bond of 1.38 Å.", "At a charge of +2, HSE06 leaves a force of 1.4 eV/Å, net of any in the perfect cell, on an atom, so that state might gain up to some tenths of an eV by relaxing.", "The remaining notes are on the crystal's structure and ground state.", "Another structure of this formula, one from the Materials Project in space group C2/m, lies 6 meV per atom below the crystal."]}, "run_times": {"this_property": ["Our DFT code, r²SCAN single point (36 atoms, 24 k-points): 17 s on 4 vCPUs (AMD EPYC).", "Our DFT code, HSE06 single point with band energies (36 atoms, 24 k-points, bands at 6 k-points): 4.4 min on 16 vCPUs (AMD EPYC).", "Our DFT code, r²SCAN single point with band energies (36 atoms, 64 k-points, bands at 4 k-points): 8 s on 16 vCPUs (AMD EPYC).", "Our DFT code, r²SCAN DFPT Γ-point phonons, permittivity and Born charges with their ground state (36 atoms, 40 k-points, further k-points of its own for the field's response): 1.8 min on 16 vCPUs (AMD EPYC).", "pydefect, finite-size charge corrections, 24 runs: 2 to 4 s each on 4 vCPUs, summing to 67 s.", "Its runs, timed or not, include those on the perfect crystal, and the semilocal search for the defect's structures."]}}